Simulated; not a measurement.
{"formula": "MgCuP", "space_group": "Pnma", "property": "refractive index and optical absorption", "method": {"name": "r²SCAN by independent particles, moved to HSE06's gap, without excitons, local fields, phonons or spin–orbit coupling", "program": "dft", "known_error": "In our tests on 54 crystals with direct gaps over 1.2 eV, it missed the refractive index measured below the gap by 3% on average, while Abbe numbers were about a quarter too high, and absorption near the edge was often only half the measured."}, "notes": ["The onsets share the error of HSE06's gap. In our tests on 80 compounds of Cu or Ag, HSE06 missed the measured gap by 0.35 eV on average, and was usually too narrow.", "Coordinates of k are in the reciprocal axes of the conventional cell."], "caution": "Some of these results are doubtful; see the notes after them.", "values": {"refractive_index_at_long_wavelengths": 3.54, "electronic_permittivity": 12.6, "refractive_index_at_589_nm": 4.26, "refractive_index_at_589_nm_by_polarisation": {"along a": 4.2, "along b": 4.06, "along c": 4.49}, "birefringence_at_long_wavelengths": 0.084, "birefringence_at_589_nm": 0.429, "abbe_number": null, "onset_of_direct_absorption_at_1_per_μm_eV": 1.61, "onset_above_band_gap_eV": 1.12, "onset_of_direct_absorption_at_10_per_μm_eV": 2.34, "direct_absorption_at_589_nm_per_μm": 5.8, "efficiency_of_an_ideal_solar_cell_0.5_μm_thick_by_direct_absorption_percent": 5.1}, "structure": {"cell": {"a": 6.495, "b": 3.823, "c": 7.088}, "sites": [["Mg", "4c", 0.0311, 0.25, 0.1802], ["Cu", "4c", 0.1254, 0.25, 0.5615], ["P", "4c", 0.2537, 0.25, 0.8785]], "relaxed_in": "r²SCAN", "starting_structure": "a calculated one from the Materials Project"}, "ground_state": {"method": "r²SCAN", "program": "dft", "energy_above_hull_meV_per_atom": 0, "magnetic_order": "none"}, "notes_on_the_results": {"notes": ["Every transition is moved up by 0.36 eV, which makes the least direct gap 1.44 eV, as in HSE06. The band gap in HSE06 is 0.49 eV, and without phonons nothing is absorbed between the two.", "The transition across r²SCAN's least direct gap, at a point near k = (0, 0.28, 0), is forbidden or nearly so: its Kane energy 2|p|²/m is under 0.01 eV. The first transition at that point whose mean Kane energy is 1 eV or more lies 0.75 eV higher.", "Some polarisation reaches 1 per μm at 1.50 eV, and at 1.79 eV all of them do, a spread of 0.30 eV. By axis, it is first reached at 1.67 eV along a, 1.50 eV along b and 1.79 eV along c.", "Up to 8 eV, the mean ε₂, smoothed, has peaks of 21 at 3.4 eV and 21 at 4.2 eV.", "Light of 589 nm lies above the direct gap, so the index there is the real part of a complex one, which we haven't tested and which can change fast with the wavelength. The mean index rises by 0.5508 from 656 to 486 nm, for an Abbe number of 5.9, which doesn't count, since the crystal absorbs at or near those wavelengths.", "Sunlight (AM1.5G) offers 66.8 mA/cm² above the band gap of 0.49 eV, of which a film 500 nm thick on a mirror, with no reflection at its front, absorbs 26.3. With only the radiative loss of a perfect absorber with that gap, a film's efficiency would be 5.1%. That counts only direct absorption. With so indirect a gap a real film also absorbs with a phonon's help, as silicon does, and could be far more efficient.", "The remaining notes are on the crystal's structure and ground state.", "In r²SCAN, a gap as narrow as this crystal's is often half the real one, or less."]}, "run_times": {"this_property": ["HSE06 single point with band energies (12 atoms, 108 k-points, bands at 3 k-points): 57 s on 16 vCPUs (AMD EPYC).", "r²SCAN single point with independent-particle optics, 2 runs (12 atoms, 200 k-points): 14 s (1 k-point for the optics, 17 empty bands) and 5.3 min (38 empty bands) on 4 vCPUs (AMD EPYC).", "Together these used 37 vCPU-minutes."]}}